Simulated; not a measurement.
{"property": "adsorption energy", "adsorbate": "CHF3", "adsorbate_name": "trifluoromethane", "adsorbate_formula": "CHF3", "surface": "bare monoclinic ZrO₂(-111)", "series": ["Adsorption of the fluoromethanes on bare monoclinic ZrO₂(-111), changing the number of F", "Adsorption of compounds of C on bare monoclinic ZrO₂(-111), changing the ligands", "Adsorption of CHF3 on bare oxides, changing the oxide", "Adsorption of CHF3 on monoclinic ZrO₂(-111), changing how the surface is ended"], "definition": "The energy of the slab with one adsorbate, less those of the relaxed clean slab and the free adsorbate, so that a negative one means binding. It has no zero-point, thermal or spin–orbit term.", "method": "Plane-wave PAW DFT, with a dipole correction and Gaussian smearing of 0.01 eV, extrapolated to none. r²SCAN+rVV10 relaxed the slabs at a cutoff of 570 eV with the Γ point. rev-vdW-DF2, RPBE-D3, HSE06-D3 and ωB97M-V are self-consistent single points on those structures, at 510 eV (570 for ωB97M-V). D3 is the dftd3 library's, with zero damping for RPBE and Becke–Johnson damping for HSE06. The free adsorbate is in a box, at Γ. The DFT code's cutoffs are the middle of a smooth edge, and its single points have its search for lower electronic states. The slab's runs have no spin, and that with the adsorbate was tested for a magnetic state.", "slab": "The slab was cut from the bulk crystal, with 3 trilayers, of which the lowest is held. Its back is bare and relaxed. Its cell has 72 O and 36 Zr, and one adsorbate on one side, which is 0.75 per nm².", "search": "The learned potential PET-MAD with D3 and another learned potential proposed poses from 208 starts and 48 further moves. DFT took a few steps in 10 trials, and went on to relax 4. The search was for the whole molecule, and didn't look for its reactions, whose products may lie much lower. Starts were put in contact, so a barrier may lie between the gas and a structure here.", "known_errors": "Against 25 measured energies of small molecules on bare MgO, TiO₂ and ZnO, r²SCAN+rVV10 passed our check. It missed them by 0.12 eV on average (20% of their mean), always binding too strongly, and changes between like cases by 0.08 eV (23%). The other methods' errors in the energies were 9% in rev-vdW-DF2, 17% in RPBE-D3, 24% in HSE06-D3 and 19% in ωB97M-V. None of those adsorbates had F, so this case counts as unchecked. In 76 adsorptions of molecules on silicon and, less often, its oxide and nitride, mostly weak ones, the mean differences from our values corrected to CCSD(T) were 8% (0.05 eV) for r²SCAN+rVV10, 10% for rev-vdW-DF2, 12% for ωB97M-V, 15% for RPBE-D3 and 17% for HSE06-D3. In 70 random cases, two searches that were at least as thorough as this one differed by over 0.05 eV in five (by up to 1.2 eV, or about 50%), and in a sixth only one of them found a minimum with the molecule whole. So a lower structure is missed in a few per cent or more. In 25 cases, 1.3 to 2 times the area moved the energy by 0.02 eV on average (1%), and 0.19 at most. In 27 cases on nine crystalline faces, a slab half as thick again moved it by 0.01 eV on average (1%) and 0.08 at most, but on rutile TiO₂(110) the thickness moved it by up to 0.3 eV (12%).", "adsorption_energy_eV": {"r²SCAN+rVV10": -0.73, "rev-vdW-DF2": -0.55, "RPBE-D3": -0.39, "HSE06-D3": -0.6, "ωB97M-V": -0.74}, "agreement": "The 5 functionals agree on the sign. They span 0.35 eV, or 48% of r²SCAN+rVV10's value.", "log10_of_the_desorption_rate_per_s": {"about": "Only an estimate, which takes the binding energy for the barrier. Its prefactor of 1e16 per second is assumed, and could be off by two or three powers of ten. Each 0.1 eV of error in the energy is about another, and r²SCAN+rVV10 mostly binds too strongly, so the true rate is probably higher, and may lie outside the range. A reaction may come first.", "150 °C": {"r²SCAN+rVV10": 7, "range_over_the_functionals": [7, 11]}, "300 °C": {"r²SCAN+rVV10": 10, "range_over_the_functionals": [9, 13]}}, "in_r²SCAN+rVV10": {"geometry": {"about": "A bond here is a distance within 0.4 Å of the sum of two covalent radii, or 0.3 Å with H.", "binding": "1 of its F is bonded to 1 Zr of the surface.", "bonds_to_the_surface": {"adsorbate F (which had bonds to 1 C) to surface Zr (which had bonds to 6 O)": {"ang": [2.54], "bond_index_ICOBI": [0.12]}}, "height_of_its_lowest_F_over_the_outermost_O_ang": 1.26, "its_most_changed_bonds_free_and_adsorbed_ang": {"C–F": [[1.338, 1.373], [1.338, 1.363], [1.339, 1.32]], "C–H": [[1.091, 1.095]]}, "largest_move_in_the_slab_but_for_H_ang": {"O": 0.1}, "shortest_distance_to_its_periodic_images_ang": 9.82}, "parts_of_the_energy_eV": {"straining_the_slab": 0.06, "straining_the_adsorbate": 0.05, "joining_the_two_in_those_shapes": -0.84}, "rVV10's_term_within_the_whole_eV": -0.23, "bader_charges_e": {"net_on_the_adsorbate's_atoms": -0.03, "at_its_closest_bonds_before_and_after": {"adsorbate F (which had bonds to 1 C)": [-0.67, -0.69], "surface Zr (which had bonds to 6 O)": [2.65, 2.67]}}, "dipole_of_the_free_adsorbate_debye": 1.56, "shift_of_the_vacuum_level_on_adsorption_eV": -0.07, "vibrations": {"about": "Harmonic and unscaled. The slab is fixed but for atoms bonded to the adsorbate (unless 6.5 or more times as heavy as their partner), so some modes are partly the slab's. The zero-point change is with all of it fixed. The adsorbed list has only modes with over 12% of their kinetic energy on the adsorbate. Modes against the surface are rough, and those under 100 cm⁻¹ aren't listed.", "free_per_cm": [3102, 1376, 1375, 1133, 1128, 1125, 696, 503, 503], "adsorbed_per_cm": [3042, 1422, 1399, 1173, 1041, 994, 681, 509, 495, 148, 122, 105], "change_of_zero_point_energy_on_adsorption_eV": 0.02}, "other_relaxed_structures": [{"binding": "2 of its F are each bonded to 1 Zr of the surface.", "closest_bonds": ["adsorbate F (which had bonds to 1 C) to surface Zr (which had bonds to 6 O), 2.61 Å", "adsorbate F (which had bonds to 1 C) to surface Zr (which had bonds to 6 O), 2.67 Å"], "energy_from_the_same_zero_eV": -0.59}], "structure": {"about": "In Å, from the slab's nearest atom, with z along the outward normal.", "cell_ang": [[11.97, 0.0, 0.0], [-4.981, 11.115, 0.0], [0.0, 0.0, 26.0]], "adsorbate": ["C -0.22 -2.57 1.70", "H -0.07 -1.57 1.27", "F 0.73 -3.44 1.27", "F -1.43 -3.07 1.29", "F -0.21 -2.59 3.02"], "nearest_atoms_of_the_slab": ["O 0.00 0.00 0.00", "Zr -2.15 -3.04 -1.14", "O -0.13 -2.44 -1.23", "Zr 1.03 -4.26 -1.41", "O -0.91 -4.80 -0.98", "O -3.35 -4.60 -0.44", "Zr 1.11 -0.79 -1.47", "O -2.75 -0.94 -0.53", "O 2.92 -4.68 -0.55", "O 2.97 -0.87 -0.44", "Zr -1.52 0.93 -0.91", "O 2.25 -2.69 -2.14"]}}, "orbital_levels_from_the_vacuum_eV": {"about": "A thin slab's edges differ from a thick crystal's, and may be those of either face. An empty level within 1.2 eV of the vacuum is left out.", "r²SCAN+rVV10": {"clean_slab_over_the_whole_zone": {"highest_filled": -6.85, "lowest_empty": -2.74}, "free_adsorbate": {"highest_filled": -9.95}, "with_the_adsorbate_on_the_mesh": {"highest_filled": -6.81, "lowest_empty": -2.65, "shares_of_those_on_the_adsorbate": [0.0, 0.0]}}, "HSE06": {"clean_slab_over_the_whole_zone": {"highest_filled": -7.54, "lowest_empty": -2.34}, "free_adsorbate": {"highest_filled": -11.04}, "with_the_adsorbate_on_the_mesh": {"highest_filled": -7.52, "lowest_empty": -2.26, "shares_of_those_on_the_adsorbate": [0.0, 0.0]}}}, "runs_below": "They are those on the slab with its adsorbate, and any that ran out of memory. The references' had like inputs, and are left out with their warnings. The first steps were stopped after six on purpose, which the DFT code can call a failure.", "run_times": ["relaxations with a learned potential, and not DFT (113 atoms): 20 s on one shared H100.", "search for poses with the learned potential PET-MAD-S 1.6.0 and D3 (113 atoms): 1,404 s on 16 vCPUs (AMD EPYC).", "r²SCAN+rVV10 first steps from several poses in the DFT code, 3 runs (113 atoms): 230 to 629 s each on 8 vCPUs (AMD EPYC).", "r²SCAN+rVV10 relaxation, 4 runs (113 atoms): 55 to 223 s each on 8 vCPUs (AMD EPYC).", "r²SCAN+rVV10 forces at displaced structures, for vibrations, in the DFT code (113 atoms): 1,886 s on 8 vCPUs (AMD EPYC).", "r²SCAN+rVV10 single point, 2 runs (113 atoms): 189 to 353 s each on 8 vCPUs (AMD EPYC).", "rev-vdW-DF2 and RPBE single points (113 atoms): 60 s on 8 vCPUs (AMD EPYC).", "HSE06 single point (113 atoms): 22 s on one H200.", "ωB97M-V single point (113 atoms): 28 s on one H200."]}